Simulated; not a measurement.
{"formula": "Ca2MgPt4Sn3", "space_group": "P-4m2", "property": "Bader charges", "method": {"name": "r²SCAN, with Bader's analysis of the density", "program": "our DFT code", "known_error": "In our tests on over 100 crystals, our DFT code's and VASP's mean charges of an element differed by 0.01 e in the median, and by about 0.3 e at most, in perchlorates, where our DFT code's match a calculation with all the electrons."}, "notes": ["Sites are numbered by element in the order of the structure's list, and are given only where an element's atoms differ by 0.05 e or more.", "A Bader charge is not an oxidation state: in a salt it's usually smaller, and in an alloy it also counts how the atoms share the space.", "Our own script averages the atoms' charges, and gives any maximum of the density on a bond between two like atoms of a non-metal or metalloid to those atoms.", "Electrons between the atoms, as in an electride, count as an atom's unless the density has a maximum there.", "The values leave out spin–orbit coupling."], "structure": {"cell": {"a": 4.42, "c": 11.164}, "sites": [["Ca", "2g", 0, 0.5, 0.2551], ["Mg", "1a", 0, 0, 0], ["Pt", "1c", 0.5, 0.5, 0.5], ["Pt", "1d", 0, 0, 0.5], ["Pt", "2g", 0, 0.5, 0.8641], ["Sn", "1b", 0.5, 0.5, 0], ["Sn", "2g", 0, 0.5, 0.6314]], "relaxed_in": "r²SCAN", "starting_structure": "a calculated one from the Alexandria database"}, "values": {"mean_charges_e": {"Ca": 1.47, "Mg": 1.57, "Pt": -1.46, "Sn": 0.44}, "charges_of_unlike_sites_e": {"Pt1": -1.01, "Pt2": -1.01, "Pt3": -1.9, "Sn1": 0.28, "Sn2": 0.52}, "mean_basin_volumes_Å3": {"Ca": 14.8, "Mg": 6.3, "Pt": 29.3, "Sn": 21.7}}, "ground_state": {"method": "r²SCAN", "program": "our DFT code", "energy_above_hull_meV_per_atom": 74, "magnetic_order": "none"}, "run_times": {"this_property": ["Our DFT code, r²SCAN single point with Bader charges (10 atoms, 384 k-points): 54 s on 4 vCPUs (Intel Xeon)."]}}